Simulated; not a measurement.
{"formula": "TiIrSb", "space_group": "F-43m", "property": "Raman spectrum", "method": {"name": "harmonic modes at Γ, from force constants, Born charges and Raman tensors by perturbation theory in r²SCAN, with Placzek's formula for a powder's areas at 532 nm and 300 K, off resonance", "program": "The DFT code, with our own scripts for the modes, their symmetries and their areas", "known_error": "In our tests on 40 insulators, half of 110 measured Raman lines were met within 1.4%, and nine in ten within 7%; the line of largest area was the one that is measured strongest in 8 of 10 crystals (whose spectra we took from memory), and no efficiency was set against a measured one."}, "notes": ["Strongest means of largest area. Widths aren't calculated, and a narrow line may stand taller.", "Only a few kinds of bond are examined in naming a mode's motion, so it may also stretch others.", "Stability away from Γ wasn't calculated.", "The values leave out spin–orbit coupling.", "The remaining notes are on the crystal's structure and ground state.", "With spin–orbit coupling a gap in r²SCAN is usually too narrow, so it needn't be nearer the real one than the gap without."], "caution": "Some of these results are doubtful; see the notes after them.", "values": {"lines_allowed_by_symmetry": 2, "strongest_line_cm-1": 229, "strongest_line_percent_of_area": 94, "strongest_line_efficiency_1e-9_per_cm_per_sr": 5400, "total_efficiency_1e-9_per_cm_per_sr": 5700, "lines": [{"frequency_cm-1": 192, "symmetry": "T2", "area_percent_of_strongest": 7, "kinetic_energy_and_motion": "Sb 60%, Ir 40%; stretches Ir–Sb"}, {"frequency_cm-1": 229, "symmetry": "T2", "area_percent_of_strongest": 100, "kinetic_energy_and_motion": "Ti 87%"}], "optical_modes_by_where_symmetry_allows_them": {"Raman and infrared": "2T2"}, "mean_electronic_permittivity": 16.21}, "structure": {"cell": {"a": 6.137}, "sites": [["Ti", "4a", 0, 0, 0], ["Ir", "4c", 0.25, 0.25, 0.25], ["Sb", "4b", 0.5, 0.5, 0.5]], "relaxed_in": "r²SCAN", "starting_structure": "a calculated one from the Alexandria database"}, "ground_state": {"method": "r²SCAN", "program": "dft", "energy_above_hull_meV_per_atom": 0, "magnetic_order": "none"}, "notes_on_the_results": {"notes": ["With a least direct gap of only 1.95 eV in r²SCAN, the Raman strengths are rough, and in our test a gap of 1.2 eV gave ZnO the wrong strongest line. They grow fast as a gap narrows, so any error in the gap shows in them, and a laser of 2.33 eV that is near the real gap, or above it, gives other strengths, by resonance.", "Polar modes are given at their transverse frequencies, with only the Raman area that is scattered within about 15 cm⁻¹ of those. Their longitudinal and oblique waves scatter at other frequencies, up to 264 cm⁻¹, and are left out of the lines, the total and the shares.", "The remaining notes are on the crystal's structure and ground state.", "Without spin–orbit coupling, a narrow gap in r²SCAN of a compound of Sb, Te, Hg or Tl can be too wide as well as too narrow."]}, "run_times": {"this_property": ["r²SCAN DFPT Γ-point phonons, permittivity and Born charges with their ground state (3 atoms, 6×6×6 k-mesh, further k-points of its own for the field's response): 12 s on 4 vCPUs (AMD EPYC).", "r²SCAN DFPT Raman tensors and χ⁽²⁾ with their ground state (3 atoms, 6×6×6 k-mesh, further k-points of its own for the field's response): 16 s on 16 vCPUs (AMD EPYC).", "Together these used 5.1 vCPU-minutes."]}}